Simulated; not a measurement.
{"property": "core-level binding energies and their shifts (XPS)", "surface": "hydroxylated monoclinic HfO₂(001), with 7.6 bridging OH per nm²", "species": "What this step leaves on the surface.", "step": "First ligand exchange, on hydroxylated monoclinic HfO₂(001), with 7.6 bridging OH per nm²: Sn(NMe₂)₄ binds at O–H and loses NMe₂ as HNMe₂", "equation": "O–H* + Sn(NMe₂)₄ → O–Sn(NMe₂)₃* + HNMe₂", "notation": "A star marks what is bound to the surface. NMe₂ is dimethylamido.", "molecules": ["Sn(NMe₂)₄, tetrakis(dimethylamido)tin (TDMASn)", "HNMe₂, dimethylamine"], "structure_from": "r²SCAN+rVV10 in our DFT code relaxed it, after a search with a learned potential. In that functional the step's energy is -2.29 eV, where a negative one is downhill. That doesn't show that the step occurs, and the product may have lower forms.", "series": ["Core levels after a step on several surfaces: Sn(NMe₂)₄ binds at X–H and loses NMe₂ as HNMe₂, changing the surface", "Core levels after a step on hydroxylated monoclinic HfO₂(001), with 7.6 bridging OH per nm²: M(NMe₂)₄ binds at O–H and loses NMe₂ as HNMe₂, changing the central atom M", "Core levels after a step on hydroxylated monoclinic HfO₂(001), with 7.6 bridging OH per nm²: Sn(NMe₂)₄ loses one NMe₂ after another, the first as it arrives from the gas, changing the number of ligands already lost"], "slab": "The slab was cut from the bulk crystal, with 4 trilayers, of which the lowest is held. Water was split on it, at places that were sought with the learned potential PET-MAD and ranked in r²SCAN+rVV10. Its back has the same ending, which is held too. Here its cell has 72 O, 32 Hf, 33 H, Sn, 6 C and 3 N in all, on 1.06 nm², which makes 0.95 of the added species per nm².", "definition": "A binding energy is the energy that takes one electron out of that atom's core shell, with the other electrons relaxed and the nuclei held, as in the main line of an X-ray photoelectron spectrum (XPS). It counts from the clean face's vacuum level, with the substrate's own lines held where they are on the clean face, as spectra are aligned in practice. A measured spectrum counts from the sample's Fermi level, and so lies several eV lower, so it's the distances between the lines here, the substrate's included, that compare with one. A shift is this line less the other, so that a positive one is a higher binding energy. Its initial-state part is the change in the depth of the shell's Kohn–Sham level without a hole, and its final-state part is the rest, which is negative where the hole is better screened. Satellites, multiplets and vibrations are left out.", "method": "Plane-wave PAW DFT in VASP 6.6.1, in r²SCAN, HSE06 and PBEsol, all on that one structure, with a cutoff of 450 eV, real-space projectors, Gaussian smearing of 0.05 eV, the Γ point, and the Coulomb kernel cut off across the vacuum. The PAW files are O, Hf_sv_GW, H, Sn_d, C and N_GW. Each energy is the difference of two self-consistent total energies, with and without the hole (ΔSCF). The hole is spherical and has no spin, and the rest of the core is frozen. The runs have no spin. The electron leaves the slab. Our own classical correction turns the thin slab, with a hole in every cell, into a thick solid with one hole. It treats the hole as a charge in a layered dielectric (after Komsa and Pasquarello, Phys. Rev. Lett. 110, 095505, 2013), whose permittivity is the slab's own answer to a field in r²SCAN. With a hole the bands' fillings are held, with few or no empty bands, so VASP's warnings of too few bands and of their order are expected. The energy is minimised until a step gains under 3 meV, or for at most 16 steps (twice, if those still gain over 30), in PBEsol from the ground state's orbitals, and then in each other functional from the last one's. That aims at the state which grows out of the ground state, though where the hole pulls an empty level down, electrons can drift into it. Charges are Bader's, from critic2, and count the hole's own. They're only a rough guide to a shift, since a hole makes its atom's basin swell, and the border between two atoms of one element moves easily. So a species' gain of Bader electrons overstates what the hole draws from the slab, most of all where its atom is bonded to the surface. A bond here is a distance within about 0.4 Å of the sum of two covalent radii.", "scale": "The calculation gives only differences, so each functional is made to match one measured line of each element, which no shift depends on: Sn 3d5/2 at 484.9 eV from the Fermi level in white tin (as given by the X-Ray Data Booklet), with HSE06 made to match r²SCAN on SnMe4 gas instead; N 1s at 405.52 eV in NH3 gas (as given by Jana and Herbert, 2023); C 1s at 290.84 eV in CH4 gas (as given by Wang and Chong, 2025); O 1s at 539.9 eV in H2O gas (as given by Ozaki et al., 2016); Hf 4f7/2 at 14.2 eV from the Fermi level in hafnium (as given by the X-Ray Data Booklet), with HSE06 made to match r²SCAN on HfCl4 gas instead. ", "known_errors": "Our lab check was on OH, water and small molecules on oxides, half of them on TiO₂. r²SCAN missed 14 measured shifts between two lines of one element in one sample by 0.30 eV on average, or 11% of their mean size (HSE06 by 0.31 eV and PBEsol by 0.29 eV), and by 1.1 at most, and had the right sign in 14 of the 14 of 0.2 eV or more. It missed 4 distances between lines of unlike elements by 0.34 eV on average, or 0.16% (HSE06 by 0.26 eV and PBEsol by 0.53 eV), and by 0.5 at most. That met our own marks. It had no case like this one, with such a species on this sort of substrate, so these values' errors may be larger. A transition metal's own line in a compound is less sure: r²SCAN missed 6 measured shifts of Ti, Cr, Fe and Co between gases by 0.45 eV on average, or 18% (HSE06 by 0.30 eV). The scale of Sn and Hf is set in a metallic crystal, and carries over to other materials less well. On such scales r²SCAN's binding energies of gases were off from measurements by -0.1 to +0.1 eV for Sn, -1.2 to -0.3 eV for Ti, -1.1 to -0.3 eV for Cr, +0.3 to +0.4 eV for Fe and +0.2 to +0.9 eV for Co (at most 0.3%), and no other element was tested. A distance between such a line and another element's has that error too, and shifts between like compounds should be surer. On the molecules by which we chose the PAW files, r²SCAN's shifts differed on average from those of all-electron PySCF, whose whole core relaxes, by 0.03 eV for Sn (1%; 5 molecules; 0.17 eV in the final-state part alone), 0.04 eV for N (1%; 8 molecules; 0.02 eV in the final-state part alone), 0.05 eV for C (1%; 10 molecules; 0.03 eV in the final-state part alone), 0.03 eV for O (2%; 8 molecules; 0.05 eV in the final-state part alone) and 0.04 eV for Hf (2%; 3 molecules; 0.25 eV in the final-state part alone). In tests on a few insulators and semiconductors, a line moved by 0.03 eV on average and 0.16 at most with the holes twice as far apart, at the same coverage (21 holes, in PBEsol); by 0.03 eV on average and 0.10 at most with a thicker slab (9 holes, in PBEsol); by 0.01 eV on average and 0.08 at most with a finer k-mesh (15 holes, in PBEsol); by 0.03 eV on average and 0.13 at most with a cutoff of 600 eV and exact projectors (9 holes, in r²SCAN). Between our thin slabs of one compound, the distance of the substrate's own lines from each other varies by up to about 0.4 eV (0.7 in SrTiO₃). No shift of a surface species from a free molecule was checked against measurements, and such a one also has the error of the face's vacuum level. The lines are for this coverage, and include the field of the species in the other cells. In three PBEsol tests outside metals, a quarter of the coverage moved a line by 0.14 to 0.37 eV, or 14 to 27% of the species' change to the vacuum level. A line also depends on its structure: bonds 0.02 Å shorter moved one molecule's Hf 4f by 0.22 eV.", "substrate": {"about": "Its own lines are of a hole on one atom near the clean slab's middle, which is only 5 Å under its outermost atoms, moved by their initial-state shifts to the mean of that element's atoms there.", "binding_energy_eV": {"Hf 4f7/2": {"r²SCAN": 21.39, "HSE06": 21.39, "PBEsol": 21.0}, "O 1s": {"r²SCAN": 535.3, "HSE06": 535.31, "PBEsol": 535.4}}, "standard_deviation_of_those_atoms'_levels_in_r²SCAN_eV": {"Hf": 0.03, "O": 0.16}, "electronic_permittivity_in_the_slab's_middle_in_r²SCAN": 4.3, "change_of_the_vacuum_level_from_the_clean_face's_in_r²SCAN_eV": -0.21}, "lines": [{"line": "Sn 3d5/2", "atom": "Sn1", "which_is": "Sn in C6H18N3Sn, bonded to 3 N, and to 3 O of the surface", "atoms_like_it_with_itself": 1, "bond_lengths_ang": {"N": [2.07, 2.07, 2.14], "surface O": [2.12, 2.2, 2.28]}, "height_over_the_clean_face's_outermost_heavy_atom_ang": 1.2, "binding_energy_eV": {"r²SCAN": 491.09, "HSE06": 491.21, "PBEsol": 490.86}, "shifts": [{"from": "free Sn(NMe2)4's Sn bonded to 4 N", "eV": {"r²SCAN": -0.39, "HSE06": -0.37, "PBEsol": -0.47}, "initial-state_part_in_r²SCAN_eV": 0.54, "final-state_part_in_r²SCAN_eV": -0.93}], "in_r²SCAN": {"bader_charge_without_and_with_the_hole_e": [2.31, 2.55], "species'_gain_of_bader_electrons_with_the_hole": 0.28, "correction_for_the_hole's_images_already_included_eV": 3.44}}, {"line": "N 1s", "atom": "N2", "which_is": "N in C6H18N3Sn, bonded to 2 C and Sn, and to Hf of the surface", "atoms_like_it_with_itself": 1, "bond_lengths_ang": {"C": [1.47, 1.48], "Sn": [2.14], "surface Hf": [2.48]}, "height_over_the_clean_face's_outermost_heavy_atom_ang": 1.3, "binding_energy_eV": {"r²SCAN": 403.22, "HSE06": 403.32, "PBEsol": 403.35}, "shifts": [{"from": "free Sn(NMe2)4's N bonded to 2 C and Sn", "eV": {"r²SCAN": -0.16, "HSE06": -0.12, "PBEsol": -0.19}, "initial-state_part_in_r²SCAN_eV": 0.99, "final-state_part_in_r²SCAN_eV": -1.15}], "in_r²SCAN": {"bader_charge_without_and_with_the_hole_e": [-1.25, -1.19], "species'_gain_of_bader_electrons_with_the_hole": 0.21, "correction_for_the_hole's_images_already_included_eV": 3.44}}, {"line": "C 1s", "atom": "C3", "which_is": "C in C6H18N3Sn, bonded to 3 H and N", "atoms_like_it_with_itself": 5, "bond_lengths_ang": {"H": [1.08, 1.09, 1.1], "N": [1.48]}, "height_over_the_clean_face's_outermost_heavy_atom_ang": 2.3, "binding_energy_eV": {"r²SCAN": 290.16, "HSE06": 290.2, "PBEsol": 290.13}, "shifts": [{"from": "free Sn(NMe2)4's C bonded to 3 H and N", "eV": {"r²SCAN": -0.8, "HSE06": -0.78, "PBEsol": -0.82}, "initial-state_part_in_r²SCAN_eV": 0.28, "final-state_part_in_r²SCAN_eV": -1.08}], "in_r²SCAN": {"bader_charge_without_and_with_the_hole_e": [0.3, -0.81], "species'_gain_of_bader_electrons_with_the_hole": 0.15, "range_of_the_like_atoms'_initial-state_shifts_from_this_one_eV": [-0.29, 0.08], "correction_for_the_hole's_images_already_included_eV": 3.54}}, {"line": "C 1s", "atom": "C4", "which_is": "C in C6H18N3Sn, bonded to 3 H and N", "atoms_like_it_with_itself": 1, "bond_lengths_ang": {"H": [1.09, 1.1, 1.1], "N": [1.47]}, "height_over_the_clean_face's_outermost_heavy_atom_ang": 1.7, "binding_energy_eV": {"r²SCAN": 290.52, "HSE06": 290.57, "PBEsol": 290.46}, "shifts": [{"from": "free Sn(NMe2)4's C bonded to 3 H and N", "eV": {"r²SCAN": -0.45, "HSE06": -0.42, "PBEsol": -0.48}, "initial-state_part_in_r²SCAN_eV": 0.74, "final-state_part_in_r²SCAN_eV": -1.19}], "in_r²SCAN": {"bader_charge_without_and_with_the_hole_e": [0.34, -0.78], "species'_gain_of_bader_electrons_with_the_hole": 0.15, "correction_for_the_hole's_images_already_included_eV": 3.47}}, {"line": "N 1s", "atom": "N5", "which_is": "N in C6H18N3Sn, bonded to 2 C and Sn", "atoms_like_it_with_itself": 2, "bond_lengths_ang": {"C": [1.44, 1.45], "Sn": [2.07]}, "height_over_the_clean_face's_outermost_heavy_atom_ang": 2.3, "binding_energy_eV": {"r²SCAN": 402.39, "HSE06": 402.42, "PBEsol": 402.55}, "shifts": [{"from": "free Sn(NMe2)4's N bonded to 2 C and Sn", "eV": {"r²SCAN": -0.98, "HSE06": -1.02, "PBEsol": -1.0}, "initial-state_part_in_r²SCAN_eV": -0.14, "final-state_part_in_r²SCAN_eV": -0.84}], "in_r²SCAN": {"bader_charge_without_and_with_the_hole_e": [-1.3, -1.19], "species'_gain_of_bader_electrons_with_the_hole": 0.16, "range_of_the_like_atoms'_initial-state_shifts_from_this_one_eV": [0.0, 0.29], "correction_for_the_hole's_images_already_included_eV": 3.57}}, {"line": "O 1s", "atom": "O6", "which_is": "surface O bonded to H and 2 Hf, and to Sn of the species", "atoms_like_it_with_itself": 1, "bond_lengths_ang": {"H": [0.96], "Hf": [2.18, 2.34], "species Sn": [2.2]}, "height_over_the_clean_face's_outermost_heavy_atom_ang": 0.1, "binding_energy_eV": {"r²SCAN": 537.14, "HSE06": 537.15, "PBEsol": 537.09}, "shifts": [{"from": "the substrate's own line", "eV": {"r²SCAN": 1.84, "HSE06": 1.83, "PBEsol": 1.69}, "initial-state_part_in_r²SCAN_eV": 1.0, "final-state_part_in_r²SCAN_eV": 0.84}], "in_r²SCAN": {"bader_charge_without_and_with_the_hole_e": [-1.33, -0.85], "correction_for_the_hole's_images_already_included_eV": 3.28}}, {"line": "Hf 4f7/2", "atom": "Hf7", "which_is": "surface Hf bonded to 6 O, and to N of the species", "atoms_like_it_with_itself": 1, "bond_lengths_ang": {"O": [2.0, 2.07, 2.14, 2.16, 2.17, 2.4], "species N": [2.48]}, "height_over_the_clean_face's_outermost_heavy_atom_ang": -1.0, "binding_energy_eV": {"r²SCAN": 21.33, "HSE06": 21.35, "PBEsol": 20.94}, "shifts": [{"from": "the substrate's own line", "eV": {"r²SCAN": -0.06, "HSE06": -0.04, "PBEsol": -0.06}, "initial-state_part_in_r²SCAN_eV": -0.13, "final-state_part_in_r²SCAN_eV": 0.07}], "in_r²SCAN": {"bader_charge_without_and_with_the_hole_e": [2.64, 2.75], "correction_for_the_hole's_images_already_included_eV": 3.19}}, {"line": "O 1s", "atom": "O8", "which_is": "surface O bonded to 2 Hf, and to Sn of the species", "atoms_like_it_with_itself": 2, "bond_lengths_ang": {"Hf": [2.05, 2.16], "species Sn": [2.12]}, "height_over_the_clean_face's_outermost_heavy_atom_ang": -0.6, "binding_energy_eV": {"r²SCAN": 534.92, "HSE06": 534.91, "PBEsol": 535.01}, "shifts": [{"from": "the substrate's own line", "eV": {"r²SCAN": -0.38, "HSE06": -0.41, "PBEsol": -0.39}, "initial-state_part_in_r²SCAN_eV": -0.37, "final-state_part_in_r²SCAN_eV": -0.01}], "in_r²SCAN": {"bader_charge_without_and_with_the_hole_e": [-1.31, -0.8], "range_of_the_like_atoms'_initial-state_shifts_from_this_one_eV": [0.0, 0.18], "correction_for_the_hole's_images_already_included_eV": 3.24}}], "agreement_of_the_functionals": {"shifts_whose_sign_they_agree_on": 7, "shifts_whose_sign_they_disagree_on": 0, "other_shifts_within_0.1_eV_of_zero_in_one_or_more": 1, "their_mean_span": "0.06 eV, or 10% of the shifts' mean size"}, "clean_face's_top_atoms'_binding_energies_in_r²SCAN_eV": ["O bonded to H and 2 Hf, 0.0 Å deep: 536.45", "Hf bonded to 6 O, 1.2 Å deep: 21.38", "Hf bonded to 7 O, 1.5 Å deep: 21.54", "O bonded to 2 Hf, 0.3 Å deep: 534.67", "O bonded to 3 Hf, 1.7 Å deep: 535.20", "O bonded to 4 Hf, 2.8 Å deep: 535.68", "O bonded to H and 2 Hf, 0.7 Å deep: 536.60"], "structure": {"about": "In Å, with z along the outward normal. The atoms with lines are numbered, and the rest of the species and the slab's nearest atoms follow.", "cell_ang": [[10.179, 0.0, 0.0], [0.0, 10.368, 0.0], [0.0, 0.0, 26.0]], "atoms": ["Sn1 0.00 0.00 0.00", "N2 -1.84 1.09 0.09", "C3 -2.72 0.50 1.12", "C4 -1.62 2.48 0.53", "N5 -0.46 -1.70 1.08", "O6 1.58 -1.03 -1.13", "Hf7 -2.65 0.51 -2.18", "O8 -0.88 -0.67 -1.81", "C 2.37 -0.21 1.77", "N 1.32 0.72 1.42", "C 1.87 2.05 1.32", "H 2.78 0.03 2.76", "H 3.22 -0.19 1.06", "H 1.99 -1.24 1.81", "H 1.12 2.78 1.03", "H 2.71 2.12 0.60", "H 2.29 2.36 2.29", "H -3.72 0.92 1.01", "H -2.78 -0.58 1.03", "H -2.35 0.73 2.13", "H -2.58 2.96 0.75", "H -1.08 3.07 -0.21", "H -1.05 2.51 1.47", "C -1.25 -2.80 0.59", "C -0.51 -1.65 2.53", "H -1.32 -2.78 -0.50", "H -2.28 -2.80 1.00", "H -0.80 -3.77 0.87", "H -0.01 -0.76 2.91", "H -0.03 -2.53 2.97", "H -1.55 -1.63 2.90", "H 2.09 -1.72 -0.69", "H -3.02 3.48 -0.79", "O -4.23 1.53 -1.50", "H 2.11 3.51 -0.78", "Hf 0.25 -2.14 -2.70", "O -1.47 2.04 -2.91", "H -3.15 -1.80 -0.69", "O -3.63 -1.10 -1.15", "O -3.26 -0.92 -3.70", "Hf 2.39 0.51 -2.46", "O 0.94 1.48 -1.46", "O -0.89 4.70 -1.90", "O -3.76 1.60 -4.01", "O -3.57 4.11 -1.27", "O -1.45 -3.21 -3.02", "O 1.80 -0.95 -3.75", "O 1.05 -3.58 -1.51", "O 1.53 4.10 -1.26", "H -0.28 5.32 -1.46", "O 4.17 -0.47 -1.93", "H 4.81 0.20 -1.55", "Hf 0.28 3.04 -2.70", "O -0.51 -1.39 -4.60", "O -4.07 -3.62 -1.51"]}, "run_times": ["the ground state of a slab in VASP, in PBEsol and then r²SCAN and then HSE06, with its answer to a field (147 atoms): 2,641 s on 16 vCPUs (AMD EPYC).", "a core hole of a slab in VASP, in PBEsol and then r²SCAN and then HSE06, 8 runs (147 atoms): 1,217 to 2,577 s each on 16 vCPUs (AMD EPYC, Intel Xeon)."]}